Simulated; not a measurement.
{"formula": "InMoO4F", "space_group": "C2/m", "property": "effective masses", "method": {"name": "r²SCAN without spin–orbit coupling or phonons, as the bare bands' conductivity masses, averaged over each edge's carriers at 300 K", "program": "The DFT code and BoltzTraP2 26.3.1"}, "notes": ["A carrier's mass is the harmonic mean over directions.", "The distance to the next band is the least at one k-point, among the states within 0.1 eV of the edge.", "Coordinates of k are in the reciprocal axes of the conventional cell.", "The remaining notes are on the crystal's structure and ground state.", "In a wide-gap oxide of Ti, V, Nb, Ta, Mo or W, the gap in r²SCAN is typically 0 to 15% below the measured edge of absorption, by our tests."], "caution": "Some of these results are doubtful; see the notes after them.", "structure": {"cell": {"a": 9.12, "b": 7.111, "c": 8.346, "beta": 118.08}, "sites": [["In", "4i", 0.1782, 0, 0.1925], ["Mo", "4i", 0.3617, 0, 0.7035], ["O", "4i", 0.2234, 0, 0.468], ["O", "4i", 0.4331, 0, 0.2636], ["O", "8j", 0.1721, 0.2986, 0.1957], ["F", "4i", 0.0833, 0, 0.9089]], "relaxed_in": "r²SCAN", "starting_structure": "a calculated one from the Alexandria database"}, "values": {"electron_mass_mₑ": 3.3, "electron_masses_by_direction_mₑ": {"along b": 1.7, "at 6° from [101]": 5.5, "at 11° from [10−1]": 7.0}, "electron_density_of_states_mass_mₑ": 5.1, "effective_density_of_conduction_states_at_300_K_per_cm3": 2.9e+20, "conduction_bottom_at": "near k = (0.7, 0, −0.04)", "distance_to_the_next_conduction_band_eV": 0.35, "hole_mass_mₑ": 5.6, "hole_masses_by_direction_mₑ": {"along b": 3.5, "at 11° from c": 7.3, "at 11° from the normal to the bc plane": 8.3}, "hole_density_of_states_mass_mₑ": 8.9, "effective_density_of_valence_states_at_300_K_per_cm3": 6.6e+20, "valence_top_at": "Γ", "distance_to_the_next_valence_band_eV": 0.02}, "ground_state": {"method": "r²SCAN", "program": "dft", "energy_above_hull_meV_per_atom": 11, "magnetic_order": "none"}, "notes_on_the_results": {"on_the_method": {"known_error": "We have no test on bands as narrow as its electrons' and holes', whose masses depend strongly on the functional, and whose real carriers often hop as small polarons."}}, "run_times": {"this_property": ["r²SCAN single point with band energies, 4 runs (14 atoms, 45 k-points): from 8 s (bands at 72 k-points) to 17 s (bands at 320 k-points) on 16 vCPUs (AMD EPYC), summing to 51 s.", "r²SCAN single point with band energies (14 atoms, 45 k-points, bands at 2 k-points): 11 s on 4 vCPUs (AMD EPYC).", "BoltzTraP2, band interpolation and Boltzmann transport (14 atoms, 8 bands, 317 irreducible k-points): 8 s on 4 vCPUs (AMD EPYC).", "Together these used 15 vCPU-minutes."]}}